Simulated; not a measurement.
{"reaction": "SiF3(OMe) → SiF3 + OMe", "what": "Loss of OMe from trifluoro(methoxy)silane as a radical, in the gas", "ligands": {"OMe": "methoxo"}, "about": "Each species is calculated as one uncharged molecule in vacuum, in its lowest form found, whatever its form in a real solid, liquid or vapour. Molecules are chosen to fill series, and some have never been made.", "series": ["Loss of X from SiF3X as a radical, in the gas", "Loss of OMe from Si(OMe)Z3 as a radical, in the gas", "Loss of OMe from Si(OMe)ₙF₄₋ₙ as a radical, in the gas"], "method": {"program": "The DFT code, in Gaussian basis sets, with all electrons and scalar relativity (X2C).", "structures": "Shapes, conformers and spins were searched with the learned potential OrbMol-v2. The lowest few of each spin were then relaxed in PBE0-D3(BJ), which also gave the harmonic vibrations. That used x2c-TZVPPall on C and H, and the energies' basis on other atoms.", "energies": "Single points on those structures, each with a search for lower electronic states, in x2c-TZVPPall (quadruple zeta from K on) with added diffuse functions, and with no counterpoise correction. Open shells are unrestricted, and so is a singlet where that lowers it. Each species has the spin that is lowest in ωB97M-V, which is the main method. ωB97M(2) is a double hybrid.", "CCSD(T)": "On restricted Hartree–Fock orbitals, in x2c-TZVPPall, plus MP2's change on going to x2c-QZVPPall with added diffuse functions. Hf to Hg instead have cc-pwCVTZ-PP and cc-pwCVQZ-PP, with core potentials. The valence is correlated, with any shells just under it, and the rest is frozen. It isn't extrapolated to a complete basis.", "thermal_terms": "An ideal gas at 1 bar, of rigid rotors with PBE0-D3(BJ)'s unscaled harmonic vibrations. The entropy of modes under about 100 cm⁻¹ is damped by Grimme's formula. Only one conformer counts, so entropies and free energies of floppy molecules are rough. All the methods share these terms, and the spin–orbit shift.", "charges_and_bond_orders": "Intrinsic charges and spin populations come from the DFT code's own form of intrinsic atomic orbitals, and bond orders are Wiberg–Mayer indices in similar orbitals.", "spin_orbit_coupling": "Only degenerate radicals' first-order lowering is counted, from their PBE0 orbitals, or for a free atom from the DFT code's built-in PBE atom."}, "check_against_measurements": "This reaction counts as unchecked, as the check had too few cases like it. On 36 measured main-group bond enthalpies (nearly all to H, halogens or alkyls, and none of them to Ga or In), ωB97M-V is off by a mean of 10 kJ/mol (3.1%), and passes the marks that were set beforehand.", "check_of_the_search": "Of 139 random reactions that were searched again, with 2.5 times the effort and other random starts, 0 of 263 species and 2 of 32 saddles came out over 4 kJ/mol lower. The largest fall in a barrier was 41 kJ/mol (13%). The reaction enthalpies moved by a mean of 0.1 kJ/mol (0.04%). That leaves out 1 whose repeat hadn't ended.", "products_less_reactants": {"enthalpy_at_298_K_kJ_per_mol": {"ωB97M-V": 522.2, "PBE0-D3(BJ)": 492.4, "r²SCAN-D4": 488.2, "ωB97M(2)": 522.3, "CCSD(T)": 531.4}, "agreement": "The 5 values agree on its sign. They span 43 kJ/mol, or 8% of ωB97M-V's.", "its_parts_kJ_per_mol": {"ωB97M-V electronic energy": 540.2, "spin–orbit shift": -0.8, "PBE0-D3(BJ) zero-point energy": -20.1, "heating to 298 K": 2.9}, "PBE0-D3(BJ)_entropy_at_298_K_J_per_mol_K": 165, "ωB97M-V_Gibbs_energy_at_1_bar_kJ_per_mol": {"298 K": 473, "500 K": 438, "700 K": 403}, "D3(BJ)_dispersion's_part_of_PBE0's_value_kJ_per_mol": 5.8}, "the_broken_bond_in_PBE0-D3(BJ)": {"ligand": "OMe", "distances_Å": {"Si–O": 1.596}, "bond_order": 0.83, "relaxed_force_constant_N_per_m": 564, "ligand's_intrinsic_charge_e": -0.43, "ligand's_Bader_charge_e": -0.79, "electronic_energy_to_part_the_unrelaxed_fragments_kJ_per_mol": 517, "their_relaxation_afterwards_kJ_per_mol": {"the rest": -1, "the ligand": -7}}, "ceilings_on_the_rate": {"method": "A rough ceiling, as no path was searched: the equilibrium constant, times the rate at which the two products would rejoin if every collision of hard spheres 5 Å across did so, and at most kT/h. A barrier to rejoining, a change of spin or the need to line up makes the real rate lower, perhaps by powers of ten. It's the forward rate alone, in the high-pressure limit, so a small molecule at a reactor's pressure can be far slower, and a surface far faster. The rates aren't checked against measurements, and an error of 10 kJ/mol changes one 8-fold at 300 °C. The methods share their entropies, whose error can be tenfold too, and isn't in the spread.", "200 °C": {"log10_of_the_rate_per_s": {"ωB97M-V": -39.0, "PBE0-D3(BJ)": -35.7, "r²SCAN-D4": -35.2, "ωB97M(2)": -39.0, "CCSD(T)": -40.0}, "spread_across_methods_in_powers_of_ten": 4.8, "in_ωB97M-V": {"set_by": "the products' parting", "ΔH_kJ_per_mol": 522, "log10_of_the_prefactor_of_exp(−ΔH/RT)_per_s": 18.6}}, "300 °C": {"log10_of_the_rate_per_s": {"ωB97M-V": -28.9, "PBE0-D3(BJ)": -26.2, "r²SCAN-D4": -25.8, "ωB97M(2)": -28.9, "CCSD(T)": -29.7}, "spread_across_methods_in_powers_of_ten": 3.9, "in_ωB97M-V": {"set_by": "the products' parting", "ΔH_kJ_per_mol": 521, "log10_of_the_prefactor_of_exp(−ΔH/RT)_per_s": 18.6}}, "400 °C": {"log10_of_the_rate_per_s": {"ωB97M-V": -21.8, "PBE0-D3(BJ)": -19.5, "r²SCAN-D4": -19.2, "ωB97M(2)": -21.8, "CCSD(T)": -22.5}, "spread_across_methods_in_powers_of_ten": 3.3, "in_ωB97M-V": {"set_by": "the products' parting", "ΔH_kJ_per_mol": 520, "log10_of_the_prefactor_of_exp(−ΔH/RT)_per_s": 18.5}}}, "species": [{"species": "SiF3(OMe)", "name": "trifluoro(methoxy)silane", "formula": "CH3F3OSi", "spin": "singlet", "starts_relaxed": {"by the learned potential": 16, "by DFT, until clearly higher": 1}, "in_PBE0-D3(BJ)": {"bonds_to_the_centre": [{"ligand": "F", "count": 3, "distances_Å": {"Si–F": 1.573}, "bond_order": 0.68, "relaxed_force_constant_N_per_m": 586, "ligand's_intrinsic_charge_e": -0.55}, {"ligand": "OMe", "count": 1, "distances_Å": {"Si–O": 1.596}, "bond_order": 0.83, "relaxed_force_constant_N_per_m": 564, "ligand's_intrinsic_charge_e": -0.43}], "angles_degrees": {"F–Si–F": [107, 109], "F–Si–O": [108, 112]}, "centre's_charge_e": {"intrinsic": 2.08, "Bader": 3.33}, "dipole_moment_D": 2.44, "highest_filled_level_eV": -9.45, "orbital_gap_eV": 9.11, "zero_point_energy_kJ_per_mol": 137.7, "entropy_at_298_K_J_per_mol_K": 352, "strongest_harmonic_infrared_bands_[cm⁻¹,km/mol]": [[934, 148], [980, 209], [1008, 200], [1171, 174], [1232, 214]], "atoms_Å": "Si 0.000 0.000 0.000; F 0.161 -1.349 -0.793; F -1.424 0.583 -0.287; F 1.077 0.992 -0.576; C 1.285 -0.708 2.260; O 0.150 -0.205 1.575; H 1.053 -0.710 3.323; H 1.510 -1.728 1.943; H 2.157 -0.074 2.088"}}, {"species": "SiF3", "name": "silicon trifluoride", "formula": "F3Si", "spin": "doublet", "⟨S²⟩_in_ωB97M-V": 0.751, "starts_relaxed": {"by the learned potential": 16, "by DFT, until clearly higher": 3}, "in_PBE0-D3(BJ)": {"bonds_to_the_centre": [{"ligand": "F", "count": 3, "distances_Å": {"Si–F": 1.581}, "bond_order": 0.73, "relaxed_force_constant_N_per_m": 555, "ligand's_intrinsic_charge_e": -0.54}], "angles_degrees": {"F–Si–F": [108]}, "centre's_charge_e": {"intrinsic": 1.63, "Bader": 2.55}, "centre's_intrinsic_spin_population": 0.83, "dipole_moment_D": 1.11, "highest_filled_level_eV": -7.92, "orbital_gap_eV": 4.48, "zero_point_energy_kJ_per_mol": 22.1, "entropy_at_298_K_J_per_mol_K": 283, "strongest_harmonic_infrared_bands_[cm⁻¹,km/mol]": [[282, 20], [399, 58], [826, 75], [954, 371]], "atoms_Å": "Si 0.000 0.000 0.000; F -1.015 0.765 0.940; F -0.079 0.652 -1.438; F 1.459 0.234 0.562"}}, {"species": "OMe", "name": "methoxyl radical", "formula": "CH3O", "smiles": "C[O]", "spin": "doublet", "⟨S²⟩_in_ωB97M-V": 0.754}], "run_times": ["search over shapes, conformers and spins, with the learned potential OrbMol-v2, 3 runs (4 to 9 atoms): 16 to 37 s each on 4 vCPUs (AMD EPYC).", "PBE0-D3(BJ) relaxations and vibrations, in the DFT code, 3 runs (4 to 9 atoms): 26 to 70 s each on 4 vCPUs (AMD EPYC).", "single points in four functionals, with PBE0's charges and bond orders, in the DFT code, 3 runs (4 to 9 atoms): 13 to 53 s each on 4 vCPUs (AMD EPYC).", "CCSD(T) in a triple-zeta basis, and MP2 in a quadruple-zeta one, in the DFT code (9 atoms): 49 s on 8 vCPUs (AMD EPYC).", "CCSD(T) in a triple-zeta basis, and MP2 in a quadruple-zeta one, in the DFT code, 2 runs (4 to 5 atoms): 16 s each on 4 vCPUs (AMD EPYC).", "PBE0-D3(BJ) single points of the two unrelaxed fragments, in the DFT code (5 atoms): 6 s on 4 vCPUs (AMD EPYC)."]}